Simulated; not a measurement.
{"fragment": "CCHCHCHO", "formula": "C4H3O", "face": "Ru(10-11)", "about": "Part of a network of reactions for the thermal atomic layer deposition of Ru on itself. The slab was cut from the crystal at rev-vdW-DF2's lattice (a = 2.711, c = 4.276 Å), and is 6.5 Å thick, with its lowest 50% of atoms held. In rev-vdW-DF2 its surface energy is 10% above that of the lowest face that was tried, (0001). In rev-vdW-DF2's tests of this slab with Cl, CO and an adatom, a finer k-mesh than the energies' moved an energy of adsorption by up to 0.02 eV (1.0%), a wider cell (where the site was the same) by 0.008 eV (0.4%), and more held layers by 0.09 eV (4.8%), where the percentages are of those energies' mean size.", "method": "Plane-wave PAW DFT. rev-vdW-DF2 made the structures and vibrations, from starts that learned potentials proposed, and r²SCAN+rVV10, optB88-vdW and RPBE are single points on those structures. optB88-vdW is close kin to rev-vdW-DF2, so their agreement shows little, and RPBE has no dispersion, so it binds large fragments too weakly. A star marks what is adsorbed. Each fragment is alone in its cell on a clean face, where a film that grows is crowded and rough. Energies are electronic, with no zero-point energy unless they say so. The slab is Ru56, with its lowest 28 atoms held, in a cell of 0.93 nm² by 22.5 Å, with a dipole correction. Its k-mesh is 2×2 shifted for structures and 3×3 for energies, which are extrapolated from a Gaussian smearing of 0.2 eV. Each energy had a search for lower electronic states. rev-vdW-DF2's also tested for a magnet, and the other methods have spin only where it found one. Free molecules and solids were relaxed in rev-vdW-DF2 too, in cells and meshes of their own, and each method has one cutoff for them and the slab. Atoms count as bonded within 1.22 times the sum of their covalent radii plus 0.1 Å, and hollows of different stacking aren't told apart. Wavenumbers are with the slab held still, so by the reduced mass the stretch of a bond to one of its atoms is too low, by up to about half where that atom is much the lighter.", "search": "The learned potential PET-MAD relaxed 112 starts, which were made by docking it at random sites. It then tried 96 changes to the lowest. Another learned potential relaxed 144 more starts. DFT relaxed 5 of the proposed structures.", "known_errors": ["Against 9 binding energies of H, O and small molecules on Ru, Rh and Ir, derived from measurements, the mean absolute error was 0.33 eV (29% of the mean size) in rev-vdW-DF2, 0.49 (43%) in r²SCAN+rVV10, 0.33 (29%) in optB88-vdW and 0.29 (25%) in RPBE. In rev-vdW-DF2, all of them were too strong. RPBE's error is mostly that of NH₃ and two alkanes, which it binds too weakly or not at all. In rev-vdW-DF2, 7 differences between them of over 0.2 eV (0.61 on average) were 25% off, and 100% had the right sign. So rev-vdW-DF2 missed our pass mark (0.2 eV and 25%, with differences under 50% off and 85% right in sign). Trends between faces are barely tested. No measured case had a halogen, a precursor or a large ligand, or was on Mo or a compound.", "A random 75 early fragments were searched again, about three times as hard and from another seed. In rev-vdW-DF2 that found a state over 0.1 eV lower (3% of a mean formation energy) in 6 of them, by at most 0.8 eV. The larger ones among them had had about 50 to 65 starts on PET-MAD, where later ones have 112."], "first_starts_that_became_something_else_on_PET-MAD": {"CCHCHCO* + H*": 3, "CCCHCHO* + H*": 1}, "formation_energy_eV": {"reaction": "4 CH4(g) + H2O(g) → CCHCHCHO* + 7.5 H2(g)", "rev-vdW-DF2": 2.88, "r²SCAN+rVV10": 3.23, "optB88-vdW": 2.99, "RPBE": 4.79, "range": "1.91 eV, 55% of their mean size (0.35 eV without RPBE)", "signs": "agree"}, "in_rev-vdW-DF2": {"bonded": "C to 4 Ru; C to 1 Ru (×3); O to 2 Ru", "bonds_to_the_slab_Å": {"C1–Ru(s)": [2.12, 2.12, 2.17, 2.21], "C2–Ru(s)": [2.19], "C4–Ru(s)": [2.36], "C6–Ru(s)": [2.22], "O8–Ru(s)": [2.11, 2.19]}, "own_bonds_Å": {"C1–C2": 1.44, "C2–H3": 1.1, "C2–C4": 1.47, "C4–H5": 1.09, "C4–C6": 1.42, "C6–H7": 1.1, "C6–O8": 1.37}, "bader_charge_e": -1.14, "bader_charges_e": {"C1": -0.56, "C2": -0.09, "H3": 0.05, "C4": -0.1, "H5": 0.05, "C6": 0.43, "H7": 0.07, "O8": -0.99}, "work_function_eV": {"clean": 5.2, "with_it": 4.65}, "d_band_centre_of_the_bonded_atoms_when_clean_eV": -1.38, "largest_move_of_a_slab_atom_Å": 0.14, "wavenumbers_cm-1": "131 190 245 283 336 361 428 465 482 515 760 770 781 851 897 1005 1129 1193 1301 1331 1394 3007 3023 3057", "poses_and_their_eV_above_it_on_the_structures_mesh": [["C to 4 Ru; C to 1 Ru (×3); O to 2 Ru", 0.0], ["C to 4 Ru; C to 1 Ru (×3); O to 1 Ru", 0.06], ["C to 4 Ru; C to 1 Ru (×3); O to 2 Ru", 0.1], ["C to 3 Ru; C to 1 Ru (×2); C to 2 Ru; O to 2 Ru", 0.21]], "structure_Å": "C1 0.00 0.00 0.87; C2 0.83 -0.71 1.81; H3 0.39 -1.47 2.46; C4 2.23 -0.38 2.11; H5 2.75 -1.11 2.74; C6 2.86 0.89 2.03; H7 3.73 1.09 2.67; O8 2.18 2.01 1.61; Ru(s) 1.16 1.39 -0.22; Ru(s) 1.14 -1.40 -0.25; Ru(s) -1.49 1.34 0.06; Ru(s) -1.51 -1.36 0.02; Ru(s) 3.44 -0.07 0.11; Ru(s) 3.38 2.72 0.03"}, "run_times": ["a search for a fragment's poses with the learned potential PET-MAD (64 atoms): 367 s on 16 vCPUs (AMD EPYC).", "relaxations with a learned potential, and not DFT (64 atoms): 13 s on one shared H100.", "rev-vdW-DF2 relaxation of a slab, 6 runs (56 to 64 atoms): 27 to 355 s each on 16 vCPUs (AMD EPYC, Intel Xeon).", "rev-vdW-DF2 single point on a slab, with a search for lower electronic states, 4 runs (56 to 64 atoms): 19 to 311 s each on 16 vCPUs (AMD EPYC, Intel Xeon).", "r²SCAN+rVV10 single point on a slab, with a search for lower electronic states, 2 runs (56 to 64 atoms): 134 to 147 s each on 16 vCPUs (AMD EPYC).", "optB88-vdW single point on a slab, with a search for lower electronic states, 2 runs (56 to 64 atoms): 45 to 129 s each on 16 vCPUs (AMD EPYC, Intel Xeon).", "RPBE single point on a slab, with a search for lower electronic states, 2 runs (56 to 64 atoms): 31 to 65 s each on 16 vCPUs (AMD EPYC, Intel Xeon).", "rev-vdW-DF2 force constants of an adsorbate by finite differences in the DFT code, 2 runs (64 atoms): 239 to 826 s each on 16 vCPUs (AMD EPYC, Intel Xeon)."]}